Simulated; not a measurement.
{"formula": "TiTaCrRu", "space_group": "P4mm", "property": "magnetocrystalline anisotropy and orbital moments", "method": {"name": "r²SCAN with spin–orbit coupling, in the projected form, by second variation, summed by tetrahedra", "program": "dft", "known_error": "On 20 ferromagnetic metals in our tests, given their measured structures and orders, it had the measured easy direction for 16 and the anisotropy constant within a factor of two for 10, but another order can reverse its sign. r²SCAN has no unique form for spins that can tilt. On 60 random magnets with small cells, in the DFT code but with smearing, older PAW data and coarser k-meshes, the spin–orbit part in its multicollinear form, which we trust less, differed from the projected form's by a median of 21%, and had the other sign for 6. In the projected form, second variation came within 10% of self-consistent runs for 56 of the 58 of those that had both."}, "notes": ["With so heavy an element, second variation can be a third off a self-consistent result.", "The anisotropy is for 0 K, and includes the dipolar energy. We haven't tested the orbital moments against measurements.", "The remaining notes are on the crystal's structure and ground state.", "r²SCAN puts the magnetic metals Cr, Fe and Co too low in energy beside many of their compounds, so one that has been made can seem unstable, most of all where that element is among its competing phases.", "r²SCAN can give a metal moments that are too large, or that the real one lacks, and can choose the wrong order."], "caution": "Some of these results are doubtful; see the notes after them.", "values": {"anisotropy_constant_MJ_per_m3": 0.13, "anisotropy_energy_meV_per_magnetic_atom": 0.046, "easy_axis": "c", "direction_is_clear_of_the_k_point_error": false, "spin_magnetisation_T": 0.16, "orbital_moments_μB": {"spins along c": {"Ti": 0.003, "Ta": -0.022, "Cr": -0.017, "Ru": 0.005}, "spins along a": {"Ti": -0.007, "Ta": -0.02, "Cr": -0.015, "Ru": 0.008}}}, "structure": {"cell": {"a": 3.081, "c": 6.22}, "sites": [["Ti", "1a", 0, 0, 0], ["Ta", "1a", 0, 0, 0.4912], ["Cr", "1b", 0.5, 0.5, 0.2442], ["Ru", "1b", 0.5, 0.5, 0.7487]], "relaxed_in": "r²SCAN", "starting_structure": "a calculated one from the Alexandria database"}, "ground_state": {"method": "r²SCAN", "program": "dft", "energy_above_hull_meV_per_atom": 78, "magnetic_order": "ferromagnetic"}, "notes_on_the_results": {"notes": ["Spin–orbit coupling is added to the collinear state by second variation. In r²SCAN the spin moments within atomic spheres are Ti −0.28, Ta −0.17, Cr 1.29, Ru 0.07 μB.", "The easy axis comes out as c. Spins at right angles to it, along a, cost 0.046 meV per magnetic atom more, so K = 0.126 MJ/m³, to within about 0.099 from the k-points and how they are summed. K is too near its error, so which direction is easier isn't settled.", "In meV per magnetic atom, the energy along a less that along c is made of +0.052 from spin–orbit coupling in second variation with smearing, +0.003 from removing the smearing and −0.009 from the dipolar fields between the atoms (without a sample's shape). Half the change in each element's spin–orbit energy is Ti −0.014, Ta +0.064, Cr +0.011, Ru −0.023. That splits what two elements cause together equally between them, and would add up to the first part if second order were exact.", "Orbital moments are means over a site's atoms, projected on orthogonalised (Löwdin) atomic orbitals, in second variation, and positive where parallel to the atom's spin.", "The anisotropy field 2|K|/M would be 1.95 T and the hardness 2.45, but no field, magnetic hardness or energy product is given as a value, since K's sign isn't settled.", "The dipolar part is summed over the spin density of the run without spin–orbit coupling. It leaves out each atom's field on itself, taking an atom to be all the points that lie nearest to it.", "In its projected form, r²SCAN sees the spin density only along the direction that is being tested, so a tilt of the spins away from that direction has no exchange field.", "The finest k-mesh has 15,552 points. The directions' energies are summed on it by tetrahedra, which have no smearing but converge more slowly with the k-mesh. The density, the spin and orbital moments and the elements' shares have a Gaussian smearing of 0.1 eV. The PAW data and the cutoff, of 528 eV, are the defaults of the DFT code."]}, "run_times": {"this_property": ["r²SCAN single point (4 atoms, 576 k-points, spin-polarised): 15 s on 4 vCPUs (Intel Xeon).", "NumPy and SciPy, dipolar sum over the spin density: 2 s on 4 vCPUs (Intel Xeon).", "r²SCAN single point with force-theorem magnetic anisotropy, continued from the converged state, 2 runs (4 atoms, 576 k-points, spin-polarised): 2.3 min (4,608-point k-mesh for the non-self-consistent bands) and 3.8 min (15,552-point k-mesh for the non-self-consistent bands) on 4 vCPUs (Intel Xeon).", "Together these used 26 vCPU-minutes."]}}